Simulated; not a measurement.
{"formula": "Rb3LaO3", "space_group": "Imma", "property": "electric field gradients and quadrupole couplings", "method": {"name": "r²SCAN", "program": "dft", "known_error": "In our tests on 74 crystals, 83 quadrupole couplings of various elements lay typically 10% from the measured ones, and within 25% four times in five, though small ones can be far off."}, "notes": ["The gradients are for atoms at rest. Vzz is the tensor's principal value of largest size. A coupling is the size of eQVzz/h, for the isotope's tabulated quadrupole moment Q (Stone, IAEA, INDC(NDS)-0833, 2021). A site's number counts its element's sites in the structure's order.", "The remaining notes are on the crystal's structure and ground state.", "The gap in r²SCAN is typically 20 to 30% too narrow, by our tests."], "structure": {"cell": {"a": 7.31, "b": 7.872, "c": 11.687}, "sites": [["Rb", "4e", 0, 0.25, 0.2216], ["Rb", "8f", 0.2549, 0, 0], ["La", "4e", 0, 0.25, 0.7845], ["O", "4e", 0, 0.25, 0.9783], ["O", "8g", 0.25, 0.551, 0.25]], "relaxed_in": "r²SCAN", "starting_structure": "a calculated one from the Alexandria database"}, "values": {"sites": {"Rb1": {"Vzz_1e21_V_per_m2": -8.48, "asymmetry": 0.55, "isotope": "87Rb", "quadrupole_coupling_size_MHz": 27.4, "highest_NQR_line_MHz": 14.4}, "Rb2": {"Vzz_1e21_V_per_m2": -9.43, "asymmetry": 0.2, "isotope": "87Rb", "quadrupole_coupling_size_MHz": 30.4, "highest_NQR_line_MHz": 15.3}, "La": {"Vzz_1e21_V_per_m2": 26.5, "asymmetry": 0.73, "Vzz_axis": "along c (towards a neighbouring O)", "isotope": "139La", "quadrupole_coupling_size_MHz": 132, "highest_NQR_line_MHz": 26.7}, "O1": {"Vzz_1e21_V_per_m2": -0.62, "asymmetry": 0.44, "isotope": "17O", "quadrupole_coupling_size_MHz": 0.382, "highest_NQR_line_MHz": 0.111}, "O2": {"Vzz_1e21_V_per_m2": 2.71, "asymmetry": 0.54, "isotope": "17O", "quadrupole_coupling_size_MHz": 1.68, "highest_NQR_line_MHz": 0.478}}}, "ground_state": {"method": "r²SCAN", "program": "dft", "energy_above_hull_meV_per_atom": 29, "magnetic_order": "none"}, "run_times": {"this_property": ["r²SCAN single point with electric field gradients (14 atoms, 5×5×5 k-mesh): 12 s on 4 vCPUs (Intel Xeon)."]}}